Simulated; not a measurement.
{"formula": "KCu2MoBr8", "space_group": "P-1", "property": "band gap", "method": {"name": "HSE06, without phonons or spin–orbit coupling", "program": "dft", "known_error": "In our tests on 44 magnetic insulators of 3d metals, HSE06 missed the measured gap, mostly an edge of absorption, by 0.7 eV on average, and was usually too wide."}, "notes": ["Whether the gap is direct is judged in the zone of the magnetic cell, which is twice as large as the crystal's primitive cell and folds its bands.", "An atomic sphere holds only a third to three quarters of a 4d or 5d ion's spin.", "The remaining notes are on the crystal's structure and ground state.", "r²SCAN binds monovalent Cu in halides too weakly against divalent Cu and the metal, by 0.3 to 0.5 eV for each Cu atom in our tests against measurement. So it makes the real CuCl, CuBr and CuI unstable, and halides with less Cu too stable.", "r²SCAN+U+rVV10 can choose the wrong magnetic order, or give one to a crystal that really has none."], "caution": "The crystal's structure or ground state is in some doubt; see the notes after the results.", "structure": {"cell": {"a": 6.344, "b": 6.775, "c": 8.92, "alpha": 70.23, "beta": 79.91, "gamma": 83.48}, "sites": [["K", "1a", 0, 0, 0], ["Cu", "2i", 0.5645, 0.505, 0.7936], ["Mo", "1g", 0, 0.5, 0.5], ["Br", "2i", 0.1411, 0.4935, 0.7627], ["Br", "2i", 0.2763, 0.7701, 0.3178], ["Br", "2i", 0.2997, 0.2216, 0.4522], ["Br", "2i", 0.4859, 0.7594, 0.938]], "relaxed_in": "r²SCAN+U+rVV10 (U = 2.7 eV on Mo)", "starting_structure": "a calculated one from the Alexandria database"}, "values": {"band_gap_eV": 1.3, "gap_type": "indirect, but nearly direct", "least_direct_gap_eV": 1.32, "sizes_of_the_largest_moments_within_atomic_spheres_μB": {"Mo": 2.24, "Cu": 0.56}}, "ground_state": {"method": "r²SCAN+U+rVV10", "program": "dft", "energy_above_hull_meV_per_atom": 43, "band_gap_eV": 0.67, "magnetic_order": "antiferromagnetic"}, "notes_on_the_results": {"notes": ["The remaining notes are on the crystal's structure and ground state.", "The crystal's relaxation moved far from the starting structure.", "The gap in r²SCAN+U+rVV10 may be too narrow, but a U on Mo or W can also open a gap in a crystal that is really a metal."]}, "run_times": {"this_property": ["HSE06 single point with band energies (24 atoms, 12 k-points, bands at 7 k-points, spin-polarised): 62 s on 32 vCPUs (Intel Xeon)."]}}